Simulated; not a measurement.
{"formula": "Li3MnCr2S6", "space_group": "C2/m", "property": "magnetic ground state among collinear orders", "method": {"name": "r²SCAN", "program": "dft", "known_error": "On insulators without a U in our tests, it told rightly whether a magnet has a net moment or is an antiferromagnet in 124 of 135, missed measured ordered moments by 0.4 μB on average, and gave an order to 9 of 22 that really have none. Its competing phases and elements may have used any of our builds. Put on one zero, their energies agreed within 0.13 meV per atom in nine of ten, but about one magnetic run in fifty ended in another state."}, "notes": ["The moments are spins alone, and a site's is that within a sphere whose radius is about 0.4 of its atom's shortest bond.", "A label such as S2 counts that element's sites, in the structure's order."], "caution": "Some of these results are doubtful; see the notes after them.", "values": {"magnetic_order": "ferromagnetic", "kind_of_order_is_decided_in_this_method": false, "net_moment_μB_per_formula_unit": 10.0, "magnetisation_T": 0.6, "site_moments_μB": {"Mn": 3.74, "Cr": 2.78, "S2": -0.07}, "list_of_orders": [{"order": "parallel spins", "energy_meV_per_magnetic_atom": 0}, {"order": "spins opposed in none of the Cr–Cr pairs at 3.47 Å, none of the Cr–Mn pairs at 3.50 Å, none of the Mn–Mn pairs at 6.16 Å and all of the Cr–Mn pairs at 6.29 Å", "energy_meV_per_magnetic_atom": 0.7}, {"order": "spins opposed in none of the Cr–Cr pairs at 3.47 Å, all of the Cr–Mn pairs at 3.50 Å, none of the Mn–Mn pairs at 6.16 Å and all of the Cr–Mn pairs at 6.29 Å", "energy_meV_per_magnetic_atom": 3.7}, {"order": "spins opposed in all of the Cr–Cr pairs at 3.47 Å, all of the Cr–Mn pairs at 3.50 Å, all of the Mn–Mn pairs at 6.16 Å and half of the Cr–Mn pairs at 6.29 Å", "energy_meV_per_magnetic_atom": 5.8}, {"order": "Cr opposed to Mn (spins opposed in none of the Cr–Cr pairs at 3.47 Å, all of the Cr–Mn pairs at 3.50 Å, none of the Mn–Mn pairs at 6.16 Å and all of the Cr–Mn pairs at 6.29 Å)", "energy_meV_per_magnetic_atom": 13.1}]}, "structure": {"cell": {"a": 6.161, "b": 10.478, "c": 6.338, "beta": 109.55}, "sites": [["Li", "2a", 0, 0, 0], ["Li", "4g", 0, 0.3406, 0], ["Mn", "2d", 0, 0.5, 0.5], ["Cr", "4h", 0, 0.1655, 0.5], ["S", "4i", 0.2285, 0, 0.7369], ["S", "8j", 0.2407, 0.3338, 0.7182]], "relaxed_in": "r²SCAN", "starting_structure": "a calculated one from the Alexandria database"}, "ground_state": {"method": "r²SCAN", "program": "dft", "energy_above_hull_meV_per_atom": 24}, "notes_on_the_results": {"notes": ["By their coarse meshes of k-points, the list's energies can be several meV off.", "The magnetic order is undecided, since the lowest states are too close to rank with confidence. One of them has opposed spins and no net moment, and the values are for another.", "This is the lowest state found from 14 collinear starts. The list's distances and energies, per Mn or Cr atom, are from rougher runs with fewer k-points, on the structure relaxed from parallel spins. With the two compared states relaxed and with the full k-points, the best other state (spins opposed in all of the Cr–Cr pairs at 3.47 Å, all of Cr–Mn at 3.50 Å, all of Mn–Mn at 6.16 Å and half of Cr–Mn at 6.29 Å) lies 0.2 meV per Mn or Cr atom higher. The gap depends on the order: in r²SCAN and on the same k-points, another state, with opposed spins and no net moment, has a gap that is 0.31 eV wider. The list leaves out further states, from +5.3 up.", "Calculated moments can open a gap as narrow as this crystal's in one that is really a metal, as r²SCAN's do in TaSe₂, though a real gap may also be wider."]}}